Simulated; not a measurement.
{"formula": "La2Zn2O5", "space_group": "Pnma", "property": "point defect", "of": {"defect": "interstitial H"}, "method": {"name": "DD-RSH-CAM supercell at one k-point, with the atoms held where r²SCAN left them after a search in PBEsol, and corrected for its size", "program": "VASP 6.6.1, with our DFT code for the band gap and the permittivities, and pydefect 0.10.1 for the correction", "known_error": "Hydrogen's levels were 0.13 eV from measured ones on average in eight semiconductors, though in wide gaps it came out deep where a shallow state is also seen."}, "notes": ["Charges from +1 to −1 were calculated, in a supercell of 144 atoms whose images lie 11.4 Å apart. There, at one mean-value k-point, away from Γ, VASP relaxed twelve defect structures with PBEsol, and then, with r²SCAN, the best at each charge that the defect held. A relaxation stops, often at its first step in the second functional, once it is predicted to gain under 4 meV more in the first or 8 meV in the second, and that gain is counted. One that runs out of steps may have up to 50 meV left. The size correction (after Kumagai and Oba) uses a static permittivity of 23 to 27 by axis.", "Only its likeliest places were calculated, so a lower one may have been missed. Only the nearest neighbours are listed, so longer bonds may be left out.", "In our tests on nine oxides of Zn, Cd or main-group metals, DD-RSH-CAM's gap was always wider than the measured one, by 0.7 eV on average. So this gap may be too wide, and levels may lie nearer one edge or both than is given.", "The remaining notes are on the crystal's structure and ground state.", "The gap of an oxide of Zn, Cd, In or tetravalent Sn in r²SCAN is often half the real one."], "values": {"host_band_gap_eV": 4.72, "stable_charges": [1, -1], "transition_levels": [{"charges": "+1/-1", "above_valence_band_eV": 3.03, "below_conduction_band_eV": 1.69}]}, "structure": {"cell": {"a": 5.545, "b": 15.868, "c": 5.682}, "sites": [["La", "8d", 0.0288, 0.1133, 0.4882], ["Zn", "4a", 0, 0, 0], ["Zn", "4c", 0.0439, 0.25, 0.9487], ["O", "4c", 0.399, 0.25, 0.8775], ["O", "8d", 0.0353, 0.6415, 0.9189], ["O", "8d", 0.2143, 0.5174, 0.2878]], "relaxed_in": "r²SCAN", "starting_structure": "a calculated one from the Alexandria database"}, "ground_state": {"method": "r²SCAN", "program": "our DFT code", "energy_above_hull_meV_per_atom": 52, "magnetic_order": "none"}, "notes_on_the_results": {"notes": ["VASP then ran DD-RSH-CAM on two of the defect's structures and on the perfect cell, with the atoms held. Those are the states that were stable in r²SCAN or might become so, and the hybrid hasn't tested any other charge. The valence-band top is the perfect cell's highest level, moved by r²SCAN's step from its k-point to the true top, and the gap of 4.7 eV is DD-RSH-CAM's by our DFT code. DD-RSH-CAM's share of exact exchange falls from 100% at short range to 23% at long range, which is the inverse of the crystal's electronic permittivity, and is half way between at 0.3 Å.", "As the Fermi level rises through the gap, the defect's charge goes from +1 to −1. (+1/−1) lies 3.03 eV above the valence-band top and 1.69 eV below the conduction-band bottom. It takes more than one electron at once (negative U), and there the charge 0 lies 1.68 eV higher by a hydrogen-like estimate.", "Counting from the valence-band top, the study from r²SCAN's energies, in HSE06's gap of 3.4 eV, has (+1/−1) at 1.86 eV. That puts (+1/−1) 1.53 eV below HSE06's conduction-band bottom.", "At a charge of +1, it has 1 O at 0.98 Å. At a charge of −1, it has 2 Zn at 1.85 to 2.28 Å and 2 La at 2.44 Å."]}, "run_times": {"this_property": ["Our DFT code, r²SCAN DFPT permittivity and Born charges with their ground state (36 atoms, 32 k-points, further k-points of its own for the field's response): 6 s on one H100 GPU.", "Our DFT code, RPA@r²SCAN dielectric matrix at one q-point with its ground state (36 atoms, 2 k-points, 2,086 empty bands, 150 eV screening cutoff): 1.8 min on 16 vCPUs (AMD EPYC).", "Our DFT code, DD-RSH-CAM single point (36 atoms, 18 k-points): 5.6 min on 16 vCPUs (AMD EPYC).", "Our DFT code, r²SCAN single point (36 atoms, 18 k-points): 64 s on 4 vCPUs (AMD EPYC 7R43).", "Our DFT code, HSE06 single point (36 atoms, 18 k-points): 6.5 min on 16 vCPUs (AMD EPYC).", "Our DFT code, r²SCAN single point with band energies (36 atoms, 36 k-points, bands at 4 k-points): 33 s on 4 vCPUs (Intel Xeon 6975P-C).", "Our DFT code, r²SCAN DFPT Γ-point phonons, permittivity and Born charges with their ground state (36 atoms, 32 k-points, further k-points of its own for the field's response): 10 s on one H100 GPU.", "pydefect, finite-size charge corrections, 15 runs: 2 to 5 s each on 4 vCPUs, summing to 50 s.", "Its runs, timed or not, include those on the perfect crystal, and the semilocal search for the defect's structures."]}}